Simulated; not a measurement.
{"formula": "La5PdGa4", "space_group": "P4/mmm", "property": "plasma frequency and Fermi velocity", "method": {"name": "r²SCAN", "program": "The DFT code and BoltzTraP2 26.3.1", "known_error": "In our tests on 28 metals, its plasma frequencies missed the measured ones by 13% in the median and were mostly too high, most of all in the magnets Fe and FeSn, at 1.7 and 2.6 times the measured."}, "notes": ["BoltzTraP2 interpolated the bands from 220 irreducible k-points. The sums over the Fermi surface are at 300 K, without spin–orbit coupling. The plasma frequency is Drude's, unscreened. All electrons are taken to have one mean free path λ, which isn't calculated. Correlations that make electrons heavier are left out."], "values": {"plasma_frequency_eV": 3.17, "rms_fermi_velocity_1e5_m_per_s": 4.99, "resistivity_times_mean_free_path_1e-16_ohm_m2": 27.4, "lowest_plasma_frequency_eV": 1.47, "highest_plasma_frequency_eV": 3.74, "resistivity_times_mean_free_path_along_best_axis_1e-16_ohm_m2": 19.9, "resistivity_times_mean_free_path_along_worst_axis_1e-16_ohm_m2": 112}, "structure": {"cell": {"a": 3.764, "c": 18.616}, "sites": [["La", "1a", 0, 0, 0], ["La", "2g", 0, 0, 0.2026], ["La", "2g", 0, 0, 0.4042], ["Pd", "1d", 0.5, 0.5, 0.5], ["Ga", "2h", 0.5, 0.5, 0.1004], ["Ga", "2h", 0.5, 0.5, 0.3024]], "relaxed_in": "r²SCAN", "starting_structure": "a calculated one from the Alexandria database"}, "ground_state": {"method": "r²SCAN", "program": "dft", "energy_above_hull_meV_per_atom": 77, "magnetic_order": "none"}, "notes_on_the_results": {"notes": ["The plasma frequency is 3.74 eV in the ab plane and 1.47 along c, with a root mean square of 3.17. On their own k-mesh, these sums have 0.41 states per eV and atom at the Fermi level.", "The resistivity times λ is 19.9 × 10⁻¹⁶ Ω m² in the ab plane and 112 along c, with a harmonic mean of 27.4."]}, "run_times": {"this_property": ["r²SCAN single point with band energies (10 atoms, 256 k-points, bands at 44 k-points): 37 s on 4 vCPUs (AMD EPYC).", "r²SCAN single point with band energies, 4 runs (10 atoms, 256 k-points): from 11 s (bands at 220 k-points) to 30 s (bands at 320 k-points) on 16 vCPUs (AMD EPYC), summing to 81 s.", "BoltzTraP2, band interpolation and Boltzmann transport, 3 runs (10 atoms, 10 bands): from 3 s (44 irreducible k-points) to 5 s (220 irreducible k-points) on 4 vCPUs (AMD EPYC), summing to 11 s.", "Together these used 25 vCPU-minutes."]}}